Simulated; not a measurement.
{"material": "YAs on GaAs(001)", "family": "semiconductors under one contact", "design": {"semiconductor": "GaAs", "face": "(001)", "contact": "YAs"}, "name": "YAs on GaAs(001)", "semiconductor": "GaAs", "semiconductor_face": "(001)", "contact": "YAs", "contact_structure": "rock salt", "contact_space_group": "Fm-3m", "spin": "none, so any magnetic order is left out", "terminating_element": null, "segregated_element": null, "method": "Periodic cells of alternating semiconductor and contact, each with two interfaces and its own orientation of the contact, which takes the strain. The learned potential PET-MAD chose each cell's endings and arrangement. Our DFT code then relaxed all but the semiconductor's middle in r²SCAN (PAW, 480 eV). A barrier joins r²SCAN's Fermi level to the bulk's HSE06 band edges through the electrostatic potential in that middle, with spin–orbit coupling in the valence edge. It and the interface energy are means of the cell's two interfaces. The interface energy is against the bulk semiconductor and the strained contact, whose strain energy is the learned potential's, at the chemical potentials given, which are in the middle of any range that is left free, and against the pure element for any added atoms. That with no reservoir has each cell at the potentials that favour it least, of those that the two crystals allow. A relaxation has settled once its forces are under 0.12 eV/Å and the next step promises under 0.03 eV, or once they are under 0.35 eV/Å and two steps have gained under 0.03 eV.", "check_against_measurements": {"summary": "The calculated electron barriers were compared with 84 published values, for cleanly laid metals and a few silicides on 16 semiconductors, and their difference between two semiconductors under one contact was 0.42 eV off (root mean square), or 0.38 eV without two partly finished cases. Diamond, SiC, GaN and ZnO were then set aside, as their barriers had been 0.6 to 1.2 eV off in separate checks of changing the contact, and on the other eleven it was 0.30 eV off, against 0.58 eV for predicting none, with barriers that were 0.16 eV too low on average, and nearly 0.4 eV on ZnS, ZnTe and CdTe. The difference between two contacts on one III–V crystal was worse than predicting none, and so was that between two nitrides or other such compounds on Si or Ge. On Ge, counting a later comparison, six of the seven contacts that were calculated under 0.35 eV measure 0.49 to 0.60. The ordered alloys, InAs, GaSb, AlSb, AlP, BP, BAs, BeTe, CdSe, the polar faces of CdS, compound contacts on any of these but Si and Ge, hole barriers, interface energies and the effect of changing the face are unchecked.", "properties": {"electron barrier": {"bar": "missed, with an error in a change of 0.42 eV, against a bar of 0.40 and 1.50 for predicting no change, once two partly finished cases are counted", "least_change_taken_as_resolved": "0.45 eV"}}, "failed": {"a barrier's change between two contacts on one III–V crystal": "an error in a change of 0.22 eV, against a bar of 0.40 and 0.17 for predicting no change", "a barrier's change between two nitrides or other such compounds on Si or Ge": "an error in a change of 0.36 eV, against a bar of 0.40 and 0.26 for predicting no change"}}, "notes": ["arsenic's chemical potential is against its layers as r²SCAN relaxed them, which lie much further apart than in grey arsenic", "every interface is clean and at 0 K; the search lets the outer 3 to 4 Å of each crystal mix, which for a reactive metal can take up most or all of the contact, as that may be only 11 Å thick", "the search is short and can miss the lowest arrangement, and the barriers have no image lowering or band bending", "the k-mesh is shifted to leave out the zone's centre, so states at a band's very edge aren't sampled; a negative barrier means that the Fermi level lies in the band, and its size is rough", "VASP supplied the band edges' small steps from the k-mesh to the true extrema, and the spin–orbit shift"], "electron_barrier_eV": 1.1, "hole_barrier_eV": 0.12, "hse06_band_gap_eV": 1.23, "interface_energy_J_per_m2": 0.9, "interface_energy_with_no_reservoir_J_per_m2": 0.97, "values_are": "means over the cells", "cells_without_a_result": 0, "barrier_standard_error_eV": 0.1, "barrier_standard_error_is": "from the 0.14 eV by which such a contact's cells usually scatter", "chemical_potentials_against_the_elements_eV": {"Ga": -0.45, "As": -0.45, "Y": -3.22}, "cells": [{"contact_face": "(100)", "contact_strains_percent": [-2.6, -2.6], "area_angstrom2": 64.3, "formula": "As52Ga32Y20", "electron_barrier_eV": 1.17, "hole_barrier_eV": 0.05, "interface_energy_J_per_m2": 0.82, "k_mesh": [4, 4, 1], "largest_force_eV_per_angstrom": 0.054, "relaxation_settled": true, "thickest_mixed_layer_angstrom": 0.0, "contact_atoms": 40, "contact_atoms_over_3.6_angstrom_from_the_semiconductors": 26, "structure_from_the_learned_potential": {"lattice_angstrom": [[8.019, 0.0, 0.0], [0.0, 8.019, 0.0], [-1.997, -2.009, 37.568]], "species": ["As", "As", "As", "As", "Y", "Y", "Y", "Y", "As", "As", "Y", "Y", "Y", "Y", "As", "As", "Ga", "Ga", "As", "As", "As", "As", "Ga", "Ga", "Ga", "Ga", "As", "As", "As", "As", "Ga", "Ga", "Ga", "Ga", "As", "As", "As", "As", "Ga", "Ga", "Ga", "Ga", "As", "As", "As", "As", "Ga", "Ga", "Ga", "Ga", "As", "As", "As", "As", "Ga", "Ga", "Ga", "Ga", "As", "As", "As", "As", "Ga", "Ga", "Ga", "Ga", "As", "As", "As", "As", "Ga", "Ga", "Ga", "Ga", "As", "As", "As", "As", "Ga", "Ga", "As", "As", "As", "As", "Y", "Y", "Y", "Y", "Y", "Y", "Y", "Y", "As", "As", "As", "As", "Y", "Y", "Y", "Y", "As", "As", "As", "As"], "cartesian_positions_angstrom": [[4.002, 1.992, -17.291], [8.009, 1.992, -17.291], [3.999, 6.037, -17.29], [8.011, 6.037, -17.289], [1.996, 4.013, -17.318], [6.006, 4.014, -17.318], [1.996, 0.005, -17.274], [6.006, 0.003, -17.274], [2.0, 4.01, -14.454], [6.009, 4.01, -14.454], [4.005, 2.099, -14.366], [8.014, 2.099, -14.365], [4.004, 5.92, -14.364], [8.014, 5.92, -14.363], [1.999, 8.02, -14.105], [6.009, 0.0, -14.105], [4.025, 8.016, -12.132], [0.015, -0.002, -12.132], [4.013, 5.75, -11.386], [4.014, 2.264, -11.385], [0.004, 2.264, -11.385], [0.004, 5.75, -11.384], [2.009, 2.032, -9.95], [6.018, 2.031, -9.949], [2.009, 5.978, -9.948], [6.018, 5.978, -9.948], [2.008, 8.015, -8.542], [6.018, -0.004, -8.541], [2.007, 4.004, -8.48], [6.017, 4.004, -8.479], [0.003, -0.002, -7.117], [4.013, -0.002, -7.118], [4.012, 4.008, -7.077], [0.002, 4.008, -7.077], [4.011, 6.018, -5.671], [4.01, 1.996, -5.671], [8.02, 6.019, -5.671], [8.02, 1.996, -5.671], [6.015, 2.005, -4.253], [6.015, 6.015, -4.253], [2.005, 2.005, -4.253], [2.005, 6.015, -4.253], [6.015, 4.01, -2.835], [6.015, 0.0, -2.835], [2.005, 4.01, -2.835], [2.005, 0.0, -2.835], [0.0, 0.0, -1.418], [0.0, 4.01, -1.418], [4.01, 0.0, -1.418], [4.01, 4.01, -1.418], [0.0, 2.005, 0.0], [0.0, 6.015, 0.0], [4.01, 2.005, 0.0], [4.01, 6.015, 0.0], [2.005, 6.015, 1.418], [2.005, 2.005, 1.418], [6.015, 6.015, 1.418], [6.015, 2.005, 1.418], [2.005, 0.0, 2.835], [2.005, 4.01, 2.835], [6.015, 0.0, 2.835], [6.015, 4.01, 2.835], [4.01, 4.01, 4.253], [4.01, 0.0, 4.253], [8.019, 4.01, 4.253], [8.019, 0.0, 4.253], [4.008, 6.005, 5.667], [4.008, 2.013, 5.666], [8.018, 6.023, 5.666], [8.018, 1.995, 5.666], [2.003, 6.016, 7.102], [6.013, 2.006, 7.102], [2.003, 2.007, 7.103], [6.013, 6.017, 7.104], [1.749, 4.012, 8.539], [2.243, 8.02, 8.54], [6.253, 4.01, 8.54], [5.759, 0.002, 8.539], [4.001, 4.004, 9.345], [8.011, 0.0, 9.345], [4.006, 2.12, 11.419], [-0.004, 6.13, 11.421], [-0.004, 1.901, 11.421], [4.006, 5.911, 11.423], [6.111, 4.016, 11.516], [2.101, 0.004, 11.516], [1.903, 4.016, 11.517], [5.912, 0.004, 11.517], [-0.003, 1.972, 14.396], [4.007, 5.983, 14.402], [4.006, 2.048, 14.396], [-0.004, 6.058, 14.403], [2.035, 0.006, 14.427], [1.966, 4.017, 14.427], [5.975, 0.006, 14.427], [6.045, 4.016, 14.428], [1.999, 4.015, 17.346], [2.008, -0.0, 17.346], [6.018, 4.015, 17.346], [6.009, -0.0, 17.346], [-0.002, 6.024, 17.353], [-0.002, 2.002, 17.331], [4.008, 6.012, 17.353], [4.007, 2.014, 17.331]]}, "structure_relaxed_in_r2scan": {"lattice_angstrom": [[8.019, 0.0, 0.0], [0.0, 8.019, 0.0], [-2.0, -2.004, 37.622]], "species": ["As", "As", "As", "As", "Y", "Y", "Y", "Y", "As", "As", "Y", "Y", "Y", "Y", "As", "As", "Ga", "Ga", "As", "As", "As", "As", "Ga", "Ga", "Ga", "Ga", "As", "As", "As", "As", "Ga", "Ga", "Ga", "Ga", "As", "As", "As", "As", "Ga", "Ga", "Ga", "Ga", "As", "As", "As", "As", "Ga", "Ga", "Ga", "Ga", "As", "As", "As", "As", "Ga", "Ga", "Ga", "Ga", "As", "As", "As", "As", "Ga", "Ga", "Ga", "Ga", "As", "As", "As", "As", "Ga", "Ga", "Ga", "Ga", "As", "As", "As", "As", "Ga", "Ga", "As", "As", "As", "As", "Y", "Y", "Y", "Y", "Y", "Y", "Y", "Y", "As", "As", "As", "As", "Y", "Y", "Y", "Y", "As", "As", "As", "As"], "cartesian_positions_angstrom": [[4.008, 1.991, -17.31], [8.004, 1.991, -17.31], [3.994, 6.034, -17.31], [8.018, 6.034, -17.31], [1.997, 4.015, -17.331], [6.006, 4.011, -17.331], [1.996, 0.003, -17.295], [6.006, 0.003, -17.296], [1.999, 4.006, -14.441], [6.008, 4.015, -14.44], [4.002, 2.096, -14.392], [8.015, 2.096, -14.392], [4.005, 5.924, -14.392], [8.012, 5.924, -14.392], [1.999, 8.023, -14.113], [6.009, -0.002, -14.114], [4.02, 8.019, -12.071], [0.01, 0.0, -12.07], [4.008, 5.74, -11.391], [4.013, 2.279, -11.391], [-0.002, 2.279, -11.39], [0.003, 5.74, -11.391], [2.006, 2.03, -9.951], [6.016, 2.028, -9.946], [2.006, 5.989, -9.946], [6.016, 5.986, -9.951], [2.006, 8.02, -8.543], [6.016, -0.003, -8.543], [2.006, 4.008, -8.486], [6.015, 4.008, -8.486], [0.001, -0.001, -7.118], [4.011, -0.001, -7.118], [4.01, 4.009, -7.075], [0.001, 4.009, -7.075], [4.01, 6.024, -5.674], [4.01, 1.994, -5.674], [8.02, 6.024, -5.674], [8.02, 1.994, -5.674], [6.015, 2.005, -4.253], [6.015, 6.015, -4.253], [2.005, 2.005, -4.253], [2.005, 6.015, -4.253], [6.015, 4.01, -2.835], [6.015, 0.0, -2.835], [2.005, 4.01, -2.835], [2.005, 0.0, -2.835], [0.0, 0.0, -1.418], [0.0, 4.01, -1.418], [4.01, 0.0, -1.418], [4.01, 4.01, -1.418], [0.0, 2.005, 0.0], [0.0, 6.015, 0.0], [4.01, 2.005, 0.0], [4.01, 6.015, 0.0], [2.005, 6.015, 1.418], [2.005, 2.005, 1.418], [6.015, 6.015, 1.418], [6.015, 2.005, 1.418], [2.005, 0.0, 2.835], [2.005, 4.01, 2.835], [6.015, 0.0, 2.835], [6.015, 4.01, 2.835], [4.01, 4.01, 4.253], [4.01, 0.0, 4.253], [8.019, 4.01, 4.253], [8.019, 0.0, 4.253], [4.008, 6.006, 5.672], [4.008, 2.013, 5.672], [8.018, 6.023, 5.672], [8.018, 1.997, 5.672], [2.003, 6.016, 7.104], [6.012, 2.006, 7.104], [2.003, 2.006, 7.104], [6.012, 6.016, 7.104], [1.74, 4.011, 8.546], [2.262, 8.021, 8.546], [6.272, 4.011, 8.546], [5.75, 0.001, 8.546], [4.006, 4.009, 9.271], [8.016, 0.0, 9.271], [4.006, 2.097, 11.424], [-0.004, 6.107, 11.427], [-0.004, 1.921, 11.424], [4.005, 5.931, 11.427], [6.081, 4.015, 11.531], [2.071, 0.004, 11.531], [1.93, 4.015, 11.532], [5.94, 0.003, 11.532], [-0.004, 1.99, 14.42], [4.006, 6.0, 14.431], [4.006, 2.029, 14.42], [-0.004, 6.038, 14.431], [2.035, 0.004, 14.439], [1.967, 4.015, 14.439], [5.977, 0.004, 14.439], [6.045, 4.015, 14.439], [2.0, 4.016, 17.371], [2.003, 0.001, 17.37], [6.013, 4.016, 17.371], [6.01, 0.001, 17.371], [-0.003, 6.03, 17.378], [-0.003, 1.997, 17.358], [4.006, 6.008, 17.378], [4.007, 2.021, 17.358]]}}, {"contact_face": "(100)", "contact_strains_percent": [-2.6, -2.6], "area_angstrom2": 80.4, "formula": "As70Ga48Y25", "electron_barrier_eV": 1.03, "hole_barrier_eV": 0.19, "interface_energy_J_per_m2": 0.98, "k_mesh": [4, 4, 1], "largest_force_eV_per_angstrom": 0.05, "relaxation_settled": true, "thickest_mixed_layer_angstrom": 0.0, "contact_atoms": 50, "contact_atoms_over_3.6_angstrom_from_the_semiconductors": 30, "structure_from_the_learned_potential": {"lattice_angstrom": [[4.01, 8.019, 0.0], [-8.019, 4.01, 0.0], [0.401, 2.809, 41.528]], "species": ["As", "As", "Y", "Y", "Y", "Y", "Y", "As", "As", "As", "Y", "Y", "As", "Y", "Y", "As", "As", "As", "As", "Y", "Ga", "Ga", "Ga", "Ga", "As", "As", "As", "As", "As", "Ga", "Ga", "Ga", "Ga", "Ga", "As", "As", "As", "As", "As", "Ga", "Ga", "Ga", "Ga", "Ga", "As", "As", "As", "As", "As", "Ga", "Ga", "Ga", "Ga", "Ga", "As", "As", "As", "As", "As", "Ga", "Ga", "Ga", "Ga", "Ga", "As", "As", "As", "As", "As", "Ga", "Ga", "Ga", "Ga", "Ga", "As", "As", "As", "As", "As", "Ga", "Ga", "Ga", "Ga", "Ga", "As", "As", "As", "As", "As", "Ga", "Ga", "Ga", "Ga", "Ga", "As", "As", "As", "As", "As", "Ga", "Ga", "Ga", "Ga", "Ga", "As", "As", "As", "As", "As", "Ga", "Ga", "Ga", "Ga", "Y", "As", "As", "As", "As", "Y", "Y", "As", "Y", "Y", "As", "As", "As", "Y", "Y", "Y", "Y", "Y", "As", "As", "Y", "Y", "Y", "Y", "Y", "As", "As", "As", "As", "As"], "cartesian_positions_angstrom": [[-2.42, 11.212, -17.949], [-5.596, 8.847, -17.91], [-6.017, 6.016, -17.905], [2.78, 7.652, -17.828], [-2.773, 8.396, -17.82], [-3.614, 2.791, -17.812], [-0.396, 5.236, -17.783], [0.003, 8.025, -17.755], [-3.194, 5.611, -17.763], [-0.818, 2.42, -17.788], [-6.397, 3.219, -15.15], [2.389, 4.794, -15.125], [-6.013, 6.011, -15.098], [-0.76, 2.385, -14.843], [-3.25, 5.628, -14.822], [-3.621, 2.801, -14.758], [-0.39, 5.21, -14.742], [-2.823, 8.432, -14.604], [2.826, 7.606, -14.608], [0.0, 8.017, -13.836], [-4.826, 3.723, -12.571], [0.814, 4.277, -12.558], [-4.492, 8.13, -12.508], [-7.531, 3.888, -12.523], [-3.984, 5.923, -11.515], [-0.018, 2.079, -11.511], [0.084, 6.254, -11.382], [-0.078, 9.775, -11.384], [-4.008, 10.022, -11.069], [-1.945, 5.979, -10.019], [-2.062, 2.03, -10.019], [-6.011, 6.009, -10.017], [1.93, 6.118, -9.801], [-1.926, 9.914, -9.802], [-2.002, 4.005, -8.567], [2.0, 3.996, -8.54], [-6.003, 4.014, -8.538], [2.016, 8.117, -8.457], [-2.014, 7.913, -8.458], [-0.002, 3.987, -7.121], [-4.002, 4.028, -7.12], [-4.033, 7.997, -7.084], [-7.992, 4.028, -7.084], [0.0, 8.017, -7.059], [-4.017, 2.022, -5.674], [-4.012, 6.003, -5.662], [-4.009, 10.022, -5.681], [0.003, 2.011, -5.662], [0.008, 5.992, -5.674], [2.005, 6.015, -4.253], [-2.005, 2.005, -4.253], [-2.005, 6.015, -4.253], [-2.005, 10.024, -4.253], [-6.015, 6.015, -4.253], [2.005, 8.019, -2.835], [-2.005, 4.01, -2.835], [-2.005, 8.019, -2.835], [-6.015, 4.01, -2.835], [2.005, 4.01, -2.835], [-4.01, 8.019, -1.418], [4.01, 8.019, -1.418], [0.0, 4.01, -1.418], [0.0, 8.019, -1.418], [-4.01, 4.01, -1.418], [-4.01, 10.024, 0.0], [0.0, 2.005, 0.0], [0.0, 6.015, 0.0], [-4.01, 2.005, 0.0], [-4.01, 6.015, 0.0], [-2.005, 6.015, 1.418], [-2.005, 10.024, 1.418], [-6.015, 6.015, 1.418], [2.005, 6.015, 1.418], [-2.005, 2.005, 1.418], [-2.005, 8.019, 2.835], [-6.015, 4.01, 2.835], [2.005, 4.01, 2.835], [2.005, 8.019, 2.835], [-2.005, 4.01, 2.835], [0.0, 4.01, 4.253], [0.0, 8.019, 4.253], [-4.01, 4.01, 4.253], [-4.01, 8.019, 4.253], [0.0, 0.0, 4.253], [-0.01, 6.017, 5.661], [-4.002, 2.002, 5.661], [-3.992, 6.022, 5.674], [-4.011, 10.024, 5.68], [-0.022, 1.997, 5.674], [-6.018, 6.017, 7.059], [-1.986, 10.001, 7.084], [1.983, 6.042, 7.084], [-2.027, 2.013, 7.121], [-1.987, 6.011, 7.121], [-5.916, 4.001, 8.456], [1.9, 4.021, 8.457], [-2.0, 8.012, 8.537], [1.996, 8.03, 8.538], [-2.008, 4.012, 8.568], [-4.122, 7.947, 9.803], [-7.913, 4.088, 9.803], [-0.003, 8.021, 10.012], [-3.984, 4.074, 10.019], [-0.033, 3.953, 10.02], [-4.016, 10.027, 11.071], [0.241, 1.926, 11.384], [-4.26, 6.1, 11.388], [-3.936, 2.028, 11.508], [-0.088, 5.995, 11.51], [-2.127, 9.536, 12.517], [2.111, 6.514, 12.509], [-1.741, 1.199, 12.555], [-2.284, 6.832, 12.565], [-6.017, 6.021, 13.846], [-2.418, 11.215, 14.605], [2.417, 4.84, 14.6], [-0.802, 2.407, 14.75], [-3.215, 5.635, 14.756], [-0.386, 5.263, 14.837], [-3.625, 2.775, 14.842], [-0.002, 8.03, 15.094], [2.792, 7.649, 15.123], [-2.793, 8.408, 15.142], [-3.6, 2.83, 17.794], [-0.41, 5.209, 17.788], [-6.016, 6.019, 17.713], [-0.785, 2.413, 17.796], [-3.224, 5.624, 17.807], [-6.385, 3.239, 17.814], [2.377, 4.79, 17.79], [-0.001, 8.028, 17.903], [2.827, 7.613, 17.909], [-2.826, 8.443, 17.938], [-3.603, 2.817, 20.777], [-6.016, 6.015, 20.683], [-0.409, 5.218, 20.76], [-2.805, 8.425, 20.821], [2.815, 7.628, 20.761], [-3.207, 5.627, 20.763], [-5.62, 8.828, 20.713], [0.003, 8.024, 20.817], [-6.407, 3.209, 20.762], [-0.804, 2.418, 20.755]]}, "structure_relaxed_in_r2scan": {"lattice_angstrom": [[4.01, 8.019, 0.0], [-8.019, 4.01, 0.0], [0.402, 2.813, 41.531]], "species": ["As", "As", "Y", "Y", "Y", "Y", "Y", "As", "As", "As", "Y", "Y", "As", "Y", "Y", "As", "As", "As", "As", "Y", "Ga", "Ga", "Ga", "Ga", "As", "As", "As", "As", "As", "Ga", "Ga", "Ga", "Ga", "Ga", "As", "As", "As", "As", "As", "Ga", "Ga", "Ga", "Ga", "Ga", "As", "As", "As", "As", "As", "Ga", "Ga", "Ga", "Ga", "Ga", "As", "As", "As", "As", "As", "Ga", "Ga", "Ga", "Ga", "Ga", "As", "As", "As", "As", "As", "Ga", "Ga", "Ga", "Ga", "Ga", "As", "As", "As", "As", "As", "Ga", "Ga", "Ga", "Ga", "Ga", "As", "As", "As", "As", "As", "Ga", "Ga", "Ga", "Ga", "Ga", "As", "As", "As", "As", "As", "Ga", "Ga", "Ga", "Ga", "Ga", "As", "As", "As", "As", "As", "Ga", "Ga", "Ga", "Ga", "Y", "As", "As", "As", "As", "Y", "Y", "As", "Y", "Y", "As", "As", "As", "Y", "Y", "Y", "Y", "Y", "As", "As", "Y", "Y", "Y", "Y", "Y", "As", "As", "As", "As", "As"], "cartesian_positions_angstrom": [[-2.418, 11.206, -17.949], [-5.593, 8.841, -17.906], [-6.016, 6.012, -17.905], [2.783, 7.646, -17.855], [-2.773, 8.394, -17.848], [-3.61, 2.786, -17.829], [-0.395, 5.234, -17.798], [0.005, 8.021, -17.718], [-3.192, 5.608, -17.759], [-0.817, 2.412, -17.785], [-6.398, 3.212, -15.172], [2.394, 4.801, -15.146], [-6.014, 6.01, -15.042], [-0.767, 2.392, -14.876], [-3.242, 5.62, -14.856], [-3.63, 2.798, -14.74], [-0.378, 5.21, -14.727], [-2.837, 8.428, -14.585], [2.845, 7.607, -14.592], [0.002, 8.016, -13.825], [-4.832, 3.736, -12.557], [0.823, 4.263, -12.545], [-4.493, 8.108, -12.502], [-7.53, 3.905, -12.516], [-3.991, 5.911, -11.495], [-0.012, 2.088, -11.494], [0.086, 6.249, -11.367], [-0.081, 9.778, -11.368], [-4.007, 10.021, -11.077], [-1.94, 5.978, -10.016], [-2.064, 2.031, -10.017], [-6.012, 6.008, -9.987], [1.944, 6.123, -9.796], [-1.938, 9.907, -9.797], [-2.003, 4.004, -8.557], [1.997, 4.004, -8.526], [-6.003, 4.005, -8.525], [2.019, 8.123, -8.451], [-2.017, 7.908, -8.452], [-0.005, 3.988, -7.113], [-4.001, 4.025, -7.112], [-4.032, 7.996, -7.076], [-7.994, 4.027, -7.076], [0.001, 8.016, -7.061], [-4.017, 2.019, -5.673], [-4.012, 6.003, -5.66], [-4.01, 10.022, -5.678], [0.003, 2.012, -5.659], [0.007, 5.995, -5.674], [2.005, 6.015, -4.253], [-2.005, 2.005, -4.253], [-2.005, 6.015, -4.253], [-2.005, 10.024, -4.253], [-6.015, 6.015, -4.253], [2.005, 8.019, -2.835], [-2.005, 4.01, -2.835], [-2.005, 8.019, -2.835], [-6.015, 4.01, -2.835], [2.005, 4.01, -2.835], [-4.01, 8.019, -1.418], [4.01, 8.019, -1.418], [0.0, 4.01, -1.418], [0.0, 8.019, -1.418], [-4.01, 4.01, -1.418], [-4.01, 10.024, 0.0], [0.0, 2.005, 0.0], [0.0, 6.015, 0.0], [-4.01, 2.005, 0.0], [-4.01, 6.015, 0.0], [-2.005, 6.015, 1.418], [-2.005, 10.024, 1.418], [-6.015, 6.015, 1.418], [2.005, 6.015, 1.418], [-2.005, 2.005, 1.418], [-2.005, 8.019, 2.835], [-6.015, 4.01, 2.835], [2.005, 4.01, 2.835], [2.005, 8.019, 2.835], [-2.005, 4.01, 2.835], [0.0, 4.01, 4.253], [0.0, 8.019, 4.253], [-4.01, 4.01, 4.253], [-4.01, 8.019, 4.253], [0.0, 0.0, 4.253], [-0.01, 6.018, 5.659], [-4.002, 2.002, 5.66], [-3.994, 6.022, 5.673], [-4.01, 10.024, 5.678], [-0.018, 1.998, 5.673], [-6.016, 6.017, 7.061], [-1.986, 10.002, 7.077], [1.984, 6.04, 7.076], [-2.024, 2.014, 7.113], [-1.987, 6.009, 7.112], [-5.908, 4.0, 8.451], [1.898, 4.025, 8.452], [-2.006, 8.011, 8.525], [2.004, 8.031, 8.526], [-2.006, 4.012, 8.557], [-4.123, 7.958, 9.799], [-7.907, 4.077, 9.798], [-0.002, 8.022, 9.985], [-3.98, 4.076, 10.016], [-0.032, 3.949, 10.017], [-4.009, 10.028, 11.078], [0.242, 1.925, 11.37], [-4.251, 6.1, 11.371], [-3.919, 2.024, 11.49], [-0.096, 6.002, 11.493], [-2.101, 9.54, 12.51], [2.098, 6.509, 12.503], [-1.747, 1.193, 12.546], [-2.268, 6.84, 12.553], [-6.013, 6.021, 13.834], [-2.411, 11.196, 14.587], [2.418, 4.855, 14.586], [-0.799, 2.395, 14.731], [-3.208, 5.642, 14.738], [-0.39, 5.255, 14.87], [-3.615, 2.781, 14.878], [0.002, 8.028, 15.043], [2.802, 7.644, 15.145], [-2.795, 8.41, 15.162], [-3.598, 2.827, 17.795], [-0.406, 5.204, 17.781], [-6.012, 6.017, 17.678], [-0.782, 2.411, 17.816], [-3.222, 5.622, 17.824], [-6.382, 3.236, 17.843], [2.38, 4.789, 17.816], [0.002, 8.026, 17.906], [2.834, 7.61, 17.904], [-2.824, 8.44, 17.932], [-3.6, 2.814, 20.787], [-6.01, 6.018, 20.678], [-0.403, 5.22, 20.763], [-2.803, 8.421, 20.822], [2.814, 7.626, 20.763], [-3.203, 5.62, 20.763], [-5.616, 8.825, 20.722], [0.004, 8.023, 20.812], [-6.403, 3.209, 20.763], [-0.8, 2.418, 20.754]]}}], "notes_on_the_results": {"notes": ["the search could add or remove atoms at the chemical potentials given, as if from a reservoir, and the interface energy includes what that gained; had the two crystals been their only source, with pure elements left over, the same cells would give 0.97 J/m², or less if those elements reacted in turn", "the calculated gap is 0.2 to 0.4 eV narrower than the measured one"]}, "run_times": ["structure search with the learned potential PET-MAD, 3 runs (104 to 156 atoms): 417 to 827 s each on 16 vCPUs (AMD EPYC, Intel Xeon).", "r²SCAN relaxation in our DFT code, 2 runs (104 to 143 atoms): 168 to 254 s each on 16 vCPUs (Intel Xeon).", "r²SCAN single point in our DFT code (104 atoms): 579 s on 16 vCPUs (AMD EPYC).", "r²SCAN single point in our DFT code (143 atoms): 174 s on 60 vCPUs (AMD EPYC)."]}